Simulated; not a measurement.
{"formula": "AgSe3", "space_group": "I4/mmm", "property": "relaxed structure and formation energy", "method": {"name": "r²SCAN", "program": "dft", "known_error": "On compounds other than oxides and halides in our tests, it missed measured formation enthalpies by 0.06 eV per atom and volumes by 1.6% on average. Its competing phases and elements may have used any of our builds. Put on one zero, their energies agreed within 0.13 meV per atom in nine of ten, but about one magnetic run in fifty ended in another state."}, "notes": ["A learned potential took the relaxation's first steps, and DFT finished it. No distortion of lower symmetry was looked for, except any that an order of spins or orbitals brings, so the crystal may be unstable against one.", "The hull is built from a list of measured and predicted phases of these elements, in the same method. Most of those were relaxed by a learned potential and then loosely by DFT, which in a few left the potential's cell as it was.", "In our tests the cohesive energies of 22 transition metals missed by 0.4 eV per atom on average, and a compound carries its elements' errors in proportion.", "The states at the Fermi level are averaged over about 0.1 eV.", "A label such as Se1 counts that element's sites, in the structure's order.", "The formation energy is relative to fcc Ag and trigonal Se."], "values": {"formation_energy_eV_per_atom": 0.051, "energy_above_hull_meV_per_atom": 118, "cohesive_energy_eV_per_atom": 2.56, "band_gap_eV": 0.0, "states_at_fermi_level_per_eV_per_atom": 0.23, "unenhanced_sommerfeld_coefficient_mJ_per_K2_per_mol_of_atoms": 0.53, "density_g_per_cm3": 6.64, "volume_Å3_per_atom": 21.55, "magnetic_order": "none", "dimensions_of_bonding": 3, "is_polar": false, "nearest_neighbours_Å": {"Se–Se": 2.69, "Ag–Se": 2.8}, "neighbours": {"Ag": "6 Se (4 at 2.80 and 2 at 2.81 Å) [AgSe₆ octahedron]", "Se1": "2 Se at 2.69 Å and 4 Ag at 2.80 Å", "Se2": "5 Se (1 at 2.69 and 4 at 2.80 Å) and 1 Ag at 2.81 Å"}, "shortest_distances_of_other_pairs_Å": {"Ag–Ag": 3.96}, "lowest_mixture_of_other_formulas": [{"formula": "AgSe2", "space_group": "Pnnm", "share_of_atoms": 0.75, "formation_energy_eV_per_atom": -0.088, "structure_is_by_analogy": true}, {"formula": "Se", "share_of_atoms": 0.25}], "energy_above_that_mixture_meV_per_atom": 118}, "structure": {"cell": {"a": 3.958, "c": 11.001}, "sites": [["Ag", "2a", 0, 0, 0], ["Se", "2b", 0, 0, 0.5], ["Se", "4e", 0, 0, 0.2559]], "relaxed_in": "r²SCAN", "before_relaxation": {"source": "a calculated one from the Alexandria database", "space_group": "I4/mmm", "cell": {"a": 3.981, "c": 11.09}, "sites": [["Ag", "2a", 0, 0, 0], ["Se", "2b", 0, 0, 0.5], ["Se", "4e", 0, 0, 0.2563]]}}, "notes_on_the_results": {"notes": ["Through its 6 Se, Ag shares edges with 4 Ag, and corners with 4 Ag (Ag–Se–Ag 180°).", "Another structure of this formula, one built by analogy in space group Im-3m, lies 8 meV per atom below the crystal. That structure has a formation energy of 0.043 eV per atom and 21.4 Å³ per atom, and is listed with 4 atoms in its primitive cell. On its own mesh of k-points, that structure's gap is zero in r²SCAN.", "No lower state came from starting with parallel spins."]}, "run_times": {"relaxation_and_ground_state": ["The learned potential PET-MAD, first guess at the structure, which DFT may not use (4 atoms): 13 s on 4 vCPUs (AMD EPYC).", "r²SCAN single point, 4 runs (4 atoms): from 5 s (400 k-points, light settings) to 8 s (400 k-points, spin-polarised, light settings) on 4 vCPUs (AMD EPYC), summing to 25 s.", "r²SCAN relaxation (4 atoms, 512 k-points, 6 steps): 15 s on 4 vCPUs (AMD EPYC).", "r²SCAN relaxation (4 atoms, 2,304 k-points, 5 steps): 11 s on 16 vCPUs (AMD EPYC).", "r²SCAN single point with band energies (4 atoms, 512 k-points, bands at 210 k-points): 7 s on 4 vCPUs (AMD EPYC).", "Together these used 6.9 vCPU-minutes."]}}